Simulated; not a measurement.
{"formula": "BaMoO4", "space_group": "I4_1/a", "property": "relaxed structure and ground state", "method": {"name": "PBE", "program": "VASP 6.6.1", "in_general": "The crystal is relaxed with density functional theory in VASP, a plane-wave PAW code, using PBE, a GGA functional, with spin. DFT starts from a learned potential's guess (PET-MAD or PET-OMat) where that lies near the starting structure, and from the starting structure too where the guess goes far. A few collinear magnetic orders are tried wherever a moment survives, and the relaxation keeps the starting symmetry unless such an order lowers it. All this is at 0 K, for perfectly ordered crystals, without zero-point energy, spin–orbit coupling, a Hubbard U or long-range dispersion forces. VASP gives the energies, forces and stresses, and our own optimiser moves the atoms and the cell, with the stress corrected for the finite cutoff."}, "values": {"volume_Å3_per_atom": 17.26, "density_g_per_cm3": 4.77, "formation_energy_eV_per_atom": -2.583, "band_gap_eV": 4.02, "least_direct_gap_eV": 4.02, "magnetic_order": "none"}, "structure": {"origin_choice": 2, "cell": {"a": 5.659, "c": 12.938}, "sites": [["Ba", "4a", 0, 0.25, 0.125], ["Mo", "4b", 0, 0.25, 0.625], ["O", "16f", 0.1177, 0.016, 0.7017]], "relaxed_in": "PBE", "starting_structure": "a measured one from the Crystallography Open Database", "before_relaxation": {"space_group": "I4_1/a", "origin_choice": 2, "cell": {"a": 5.585, "c": 12.829}, "sites": [["Ba", "4a", 0, 0.25, 0.125], ["Mo", "4b", 0, 0.25, 0.625], ["O", "16f", 0.1146, 0.0217, 0.7]]}}, "measured": ["Measured at 298 K: a = 5.585 Å and c = 12.829 Å (Nogueira et al., Journal of Applied Crystallography, 2013; COD 2300459). The relaxed volume is 3.5% larger. In the measured cell, the relaxed fractional coordinates put every atom within 0.05 Å of its measured place."], "notes_on_the_results": {"notes": ["Relaxed BaMoO₄: space group I4_1/a, 12 atoms in the primitive cell, 17.26 Å³ per atom, 4.77 g/cm³", "Neighbours: Ba has 8 O (4 at 2.78 and 4 at 2.82 Å) [BaO₈ triangular dodecahedron]. Mo has 4 O at 1.78 Å [MoO₄ tetrahedron]. O has 1 Mo at 1.78 Å and 2 Ba at 2.78 and 2.82 Å.", "Formation energy: −2.583 eV per atom, from bcc Ba (space group Im-3m), bcc Mo (space group Im-3m) and O₂ molecules.", "Magnetism: no moments survive from a start with parallel spins.", "Band gap (PBE): 4.02 eV, direct, at Γ."]}, "run_times": {"this_calculation": ["VASP, PBE single point, 2 runs (12 atoms): 39 s (32 k-points, spin-polarised, light settings) and 56 s (128 k-points) on 16 vCPUs.", "The learned potential PET-OMat, finite-difference Hessian to precondition DFT's relaxation (12 atoms): 8 s on 4 vCPUs (AMD EPYC).", "VASP, PBE relaxation (12 atoms, 32 k-points, 3 steps): 60 s on 16 vCPUs (AMD EPYC).", "VASP, PBE single point with band energies (12 atoms, 4×4×4 k-mesh, bands at 47 k-points): 73 s on 16 vCPUs (Intel Xeon).", "Together these used 61 vCPU-minutes."]}}